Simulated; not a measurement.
{"formula": "Sc7Au2S2", "space_group": "Imm2", "property": "magnetic moments under pressure", "method": {"name": "r²SCAN, from cells of slightly less and more volume with the shape and atoms relaxed, at 0 K", "program": "dft", "known_error": "In our tests of r²SCAN on three strongly magnetic metals, the net moment's fall with pressure was within 12% of the measured one in two of them, but three times too small in YFe₂, and in 29 crystals whose d ln m/d ln V was 1 or more, another meta-GGA found no magnetic order in half, and typically differed by a factor of two in the rest."}, "notes": ["The values leave out spin–orbit coupling.", "The remaining notes are on the crystal's structure and ground state.", "r²SCAN can give a metal moments that are too large, or that the real one lacks, and can choose the wrong order."], "structure": {"cell": {"a": 3.68, "b": 13.841, "c": 8.745}, "sites": [["Sc", "2a", 0, 0, 0], ["Sc", "4d", 0, 0.1098, 0.4], ["Sc", "4d", 0, 0.3214, 0.6195], ["Sc", "4d", 0, 0.3719, 0.2403], ["Au", "4d", 0, 0.236, 0.9147], ["S", "2a", 0, 0, 0.6526], ["S", "2b", 0, 0.5, 0.743]], "relaxed_in": "r²SCAN", "starting_structure": "a guess, made by putting other elements into a structure that a learned potential had relaxed, and scaling its cell"}, "values": {"log_moment_slope_with_log_volume": -0.2, "hydrostatic_bulk_modulus_GPa": 88.6}, "ground_state": {"method": "r²SCAN", "program": "dft", "energy_above_hull_meV_per_atom": 70, "magnetic_order": "ferromagnetic"}, "notes_on_the_results": {"notes": ["With 2% less and more volume (steps of 0.02 in ln V), and the shape and atoms relaxed, in the same magnetic order, the pressure changes by +1.85 and −1.69 GPa, which is a bulk modulus of 88.6 GPa. Each 1% of volume changes a by 0.30%, b by 0.27% and c by 0.43%.", "The integral of the spin density's size, which is 0.25 μB per atom, changes by +0.29% when squeezed and by −0.51% when stretched, so d ln m/d ln V is −0.20. The net moment changes by +0.020 and −0.024 μB per formula unit."]}, "run_times": {"this_property": ["r²SCAN relaxation in a fixed cell, 6 runs (11 atoms, 432 k-points, spin-polarised): from 39 s (3 steps) to 3.0 min (4 steps) on 16 vCPUs, summing to 11 min."]}}